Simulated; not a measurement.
{"formula": "Na2MgF4", "space_group": "Pbam", "property": "band gap", "method": {"name": "HSE06, without phonons or spin–orbit coupling, but for the values that name the coupling", "program": "dft"}, "caution": "The crystal's structure or ground state is in some doubt; see the notes after the results.", "values": {"band_gap_eV": 8.84, "gap_type": "direct", "valence_top_at": "Γ", "conduction_bottom_at": "Γ", "least_direct_gap_eV": 8.84, "band_gap_with_spin_orbit_eV": 8.84}, "structure": {"cell": {"a": 5.512, "b": 9.563, "c": 3.104}, "sites": [["Na", "4g", 0.0662, 0.3191, 0], ["Mg", "2b", 0, 0, 0.5], ["F", "4g", 0.225, 0.0452, 0], ["F", "4h", 0.1337, 0.8112, 0.5]], "relaxed_in": "r²SCAN", "starting_structure": "a calculated one from the Alexandria database"}, "ground_state": {"method": "r²SCAN", "program": "dft", "energy_above_hull_meV_per_atom": 12, "band_gap_eV": 7.45, "magnetic_order": "none"}, "notes_on_the_results": {"notes": ["Spin–orbit coupling doesn't change the gap in r²SCAN on this structure, and so is taken not to change HSE06's.", "The remaining notes are on the crystal's structure and ground state.", "Learned potentials relaxed some other structures of this formula and put them higher, and DFT didn't calculate them, so one may still be lower."], "on_the_method": {"known_error": "In our tests on 19 halides to which it gave over 6 eV, HSE06 was 2 eV narrower than the measured gap on average."}}, "run_times": {"this_property": ["HSE06 single point with band energies (14 atoms, 30 k-points, bands at 7 k-points): 13 s on 16 vCPUs (Intel Xeon).", "r²SCAN+SOC single point with band energies (14 atoms, 60 k-points, with a search for the band edges over many further k-points): 8 s on 16 vCPUs (Intel Xeon).", "Together these used 5.6 vCPU-minutes.", "Of these, the runs added for a study of the band edges with spin–orbit coupling (methods run: r²SCAN+SOC) used 2.1 vCPU-minutes.", "A calculation may also rest on runs that weren't added for it."]}}